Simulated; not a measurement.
{"title": "Be dissolved in TiB₂", "series": ["Be in conducting borides, oxides and phosphides, between the sites", "Be in conducting borides, oxides and phosphides, on a metal's site", "Be in conducting borides, oxides and phosphides, on a non-metal's site", "Guests in TiB₂, between the sites", "Guests in TiB₂, on the B site", "Guests in TiB₂, on the Ti site"], "method": "Plane-wave PAW DFT in our DFT code, in a neutral periodic cell of the ideal crystal, of fixed size, at 0 K, with no zero-point energy or spin–orbit coupling. The learned potential PET-OMat-S 1.0 proposed starting structures, and gives none of the values. r²SCAN relaxed them with quicker settings: a 2×2×2 k-mesh, a smearing of 0.2 eV, coarser grids, larger cores for a host's late metals, and plane waves that fade out around 390 eV. r²SCAN's energies are single points at those structures, on a 6×6×5 mesh (interpolated from a coarser one) with that cutoff at 390 eV and a search for lower electronic and magnetic states, and are extrapolated from a smearing of 0.1 eV to none. PBEsol, RPBE and optB86b-vdW gave single points on the coarse mesh, with spin only where r²SCAN has moments and with those structures stretched to each one's own lattice, and take r²SCAN's correction for the mesh.", "definitions": "A solution energy is that of putting one guest atom in the crystal, and is positive where that costs energy. The guest comes from hexagonal close-packed Be. A removed host atom goes to a reservoir at either of two limits. Each is where the host meets that pure element (hexagonal close-packed Ti; α-rhombohedral B) or, if that comes first, where the other element's vacancies cost nothing. Each method has its own limits, which are named as in r²SCAN. These are outer bounds, which ignore antisites, the host's other compounds and any that the guest would form. A relaxation volume is by how much the defect would swell the crystal at a fixed shape (which the bulk modulus also assumes), from the cell's pressure. The strain energy is roughly what that swelling would take off the solution energy, and hasn't been taken off. A route's highest saddle includes the making of any vacancy, and so is its activation energy in equilibrium, along its easiest direction. Routes and sites that aren't listed aren't compared, and may be lower.", "known_errors": "These solution energies haven't been checked against measurements. Interstitials' barriers in compounds haven't been checked against measurements. In compounds, activation energies were on average 51% off the measured ones, and 9 of 10 were too high. That misses our mark for the values. In tests, a final mesh 1.6 times as dense moved 9 solution energies by 0.03 eV on average (0.9% of their size, and 0.06 eV at most). Cells of twice the size moved 15 solution energies by 0.05 eV on average (1.4% of their size, and 0.19 eV at most). VASP in our DFT code's place moved 9 solution energies by 0.01 eV on average (0.3% of their size, and 0.03 eV at most).", "doubts": ["Some of these results are doubtful; see the notes after them."], "host": {"name": "TiB₂", "structure": "AlB₂ type", "space_group": "P6/mmm (191)", "r²SCAN lattice constants, Å": [3.025, 3.025, 3.222], "r²SCAN bulk modulus, GPa": 263, "supercell": "192 sites, at least 12.1 Å from their images", "formation energy, eV per atom": {"r²SCAN": -1.12, "PBEsol": -1.13, "RPBE": -1.04, "optB86b-vdW": -1.1}, "r²SCAN mean Bader charges, e": {"Ti": 1.54, "B": -0.77}, "r²SCAN chemical potentials, in eV from the pure elements'": {"Ti-rich": {"Ti": 0.0, "B": -1.68}, "B-rich": {"Ti": -3.36, "B": 0.0}}}, "sites": {"on the Ti site": {"solution energy, eV": {"against pure Ti": {"r²SCAN": 4.4, "PBEsol": 4.43, "RPBE": 4.1, "optB86b-vdW": 4.28}, "Ti-rich": {"r²SCAN": 4.4, "PBEsol": 4.43, "RPBE": 4.1, "optB86b-vdW": 4.28}, "B-rich": {"r²SCAN": 1.03, "PBEsol": 1.04, "RPBE": 1.0, "optB86b-vdW": 0.99}}, "agreement": "r²SCAN, PBEsol, RPBE and optB86b-vdW put its value against pure Ti from 4.10 to 4.43 eV, a spread of 8% of r²SCAN's value.", "in r²SCAN": {"guest's nearest atoms' distances, Å": {"B": [2.06, 2.06, 2.18, 2.18, 2.26, 2.27, 2.51, 2.51, 2.59, 2.59], "Ti": [2.62]}, "guest's Bader charge, e": 1.69, "guest's Bader volume, Å³": 2.0, "guest's moment, μB": 0.0, "relaxation volume, Å³": -1.8, "those distances in the perfect crystal, Å": {"B": [2.38, 2.38, 2.38, 2.38, 2.38, 2.38, 2.38, 2.38, 2.38, 2.38, 2.38, 2.38], "Ti": [3.02, 3.02, 3.02, 3.02, 3.02, 3.02]}, "guest's distance from the site, Å": 0.45, "largest move of a host atom, Å": 0.03, "strain energy of the fixed cell, eV": 0.0, "atoms around the guest (x y z from it, Å)": "B -1.16 -0.60 -1.60; B -1.16 -0.60 1.60; B 0.35 -1.46 -1.59; B 0.35 -1.46 1.59; B -1.14 1.14 -1.59; B -1.14 1.14 1.59; B 1.85 -0.58 -1.59; B 1.85 -0.58 1.59; B 0.36 2.01 -1.59; B 0.36 2.01 1.59; Ti -1.17 -2.35 0.00; Ti -2.67 0.27 0.00; B 1.86 1.15 -1.60; B 1.86 1.15 1.60; Ti 1.86 -2.33 0.00; Ti -1.15 2.88 0.00; Ti 0.36 0.28 -3.23; Ti 0.36 0.28 3.24; Ti 3.37 0.28 0.00; Ti 1.86 2.89 0.00; B -2.67 -1.47 -1.61; B -2.67 -1.47 1.61"}}, "on the B site": {"solution energy, eV": {"against pure B": {"r²SCAN": 1.31, "PBEsol": 1.4, "RPBE": 1.25, "optB86b-vdW": 1.32}, "Ti-rich": {"r²SCAN": -0.38, "PBEsol": -0.29, "RPBE": -0.3, "optB86b-vdW": -0.33}, "B-rich": {"r²SCAN": 1.31, "PBEsol": 1.4, "RPBE": 1.25, "optB86b-vdW": 1.32}}, "agreement": "r²SCAN, PBEsol, RPBE and optB86b-vdW put its value against pure B from 1.25 to 1.40 eV, a spread of 11% of r²SCAN's value.", "in r²SCAN": {"guest's nearest atoms' distances, Å": {"B": [1.81, 1.81, 1.81]}, "guest's Bader charge, e": 1.34, "guest's Bader volume, Å³": 2.4, "guest's moment, μB": 0.0, "relaxation volume, Å³": 3.1, "those distances in the perfect crystal, Å": {"B": [1.75, 1.75, 1.75]}, "guest's distance from the site, Å": 0.0, "largest move of a host atom, Å": 0.07, "strain energy of the fixed cell, eV": 0.0, "atoms around the guest (x y z from it, Å)": "B 1.57 0.91 0.00; B 0.00 -1.81 0.00; B -1.57 0.91 0.00; Ti 0.00 1.76 1.61; Ti 1.53 -0.88 1.61; Ti -1.53 -0.88 1.61; Ti 1.53 -0.88 -1.61; Ti 0.00 1.76 -1.61; Ti -1.53 -0.88 -1.61; B 3.04 0.00 0.00; B -1.52 2.63 0.00; B 1.52 -2.63 0.00; B 1.52 2.63 0.00; B -3.04 0.00 0.00; B -1.52 -2.63 0.00; B 0.00 0.00 3.20; B 0.00 0.00 -3.20; B 3.03 -1.75 0.00; B 0.00 3.50 0.00; B -3.03 -1.75 0.00"}}, "added, as an interstitial": {"solution energy, eV": {"r²SCAN": 6.15, "PBEsol": 6.05, "RPBE": 5.87, "optB86b-vdW": 5.94}, "agreement": "r²SCAN, PBEsol, RPBE and optB86b-vdW put it from 5.87 to 6.15 eV, a spread of 5% of r²SCAN's value.", "in r²SCAN": {"form": "The guest is on a site of B, 0.04 Å from its centre. An atom of B (1.9 Å from the guest) lies off the sites, 1.75 Å from an atom of B.", "guest's nearest atoms' distances, Å": {"B": [1.79, 1.84, 1.84, 1.86]}, "guest's Bader charge, e": 1.42, "guest's Bader volume, Å³": 2.1, "guest's moment, μB": 0.0, "relaxation volume, Å³": 11.9, "atoms around the guest (x y z from it, Å)": "B 0.00 1.79 0.00; B -1.60 -0.91 0.06; B 1.60 -0.91 0.06; B 0.00 0.98 -1.58; Ti 0.00 -1.74 -1.57; Ti 0.00 -1.76 1.64; Ti -1.54 0.87 1.66; Ti 1.54 0.87 1.66; Ti 1.87 0.86 -1.57; Ti -1.87 0.86 -1.57; B 1.53 -2.63 0.04; B -1.53 -2.63 0.04; B 1.56 2.63 0.06; B -1.56 2.63 0.06; B -3.09 -0.02 0.10; B 3.09 -0.02 0.10; B 0.00 0.01 -3.12; B 0.00 0.00 3.24; B 0.00 -3.49 0.03", "strain energy of the fixed cell, eV": 0.07}}}, "compared": {"Ti-rich": {"lowest of these sites": {"r²SCAN": "B site", "PBEsol": "B site", "RPBE": "B site", "optB86b-vdW": "B site"}, "each route's highest saddle over the guest on its lowest site, eV": {"as an interstitial": {"r²SCAN": 7.09, "PBEsol": 6.74, "RPBE": 6.68, "optB86b-vdW": 6.71}, "by Ti vacancies": {"r²SCAN": 14.75, "PBEsol": 15.26, "RPBE": 13.85, "optB86b-vdW": 14.61}}, "lowest of these routes": {"r²SCAN": "as an interstitial", "PBEsol": "as an interstitial", "RPBE": "as an interstitial", "optB86b-vdW": "as an interstitial"}}, "B-rich": {"lowest of these sites": {"r²SCAN": "Ti site", "PBEsol": "Ti site", "RPBE": "Ti site", "optB86b-vdW": "Ti site"}, "each route's highest saddle over the guest on its lowest site, eV": {"as an interstitial": {"r²SCAN": 5.68, "PBEsol": 5.42, "RPBE": 5.38, "optB86b-vdW": 5.39}, "by Ti vacancies": {"r²SCAN": 6.61, "PBEsol": 7.15, "RPBE": 6.34, "optB86b-vdW": 6.71}}, "lowest of these routes": {"r²SCAN": "as an interstitial", "PBEsol": "as an interstitial", "RPBE": "as an interstitial", "optB86b-vdW": "as an interstitial"}}}, "notes_on_the_results": {"doubts": ["In r²SCAN the guest and a vacancy on the Ti sites still repel by 0.28 eV when 5.24 Å apart. If that comes from the cell's size, that site's solution, binding and activation energies are off by up to as much.", "The route as an interstitial has doubts, which its own record lists.", "The route by Ti vacancies has doubts, which its own record lists."]}, "run_times": ["r²SCAN relaxation of the perfect supercell, in our DFT code (192 atoms): 76 s on 16 vCPUs (AMD EPYC).", "r²SCAN single points at the full cutoff, on the fine mesh with a search for lower electronic states, and on the coarse mesh, in our DFT code (192 atoms): 831 s on 16 vCPUs (Intel Xeon).", "single points in PBEsol, RPBE, optB86b-vdW, in our DFT code (192 atoms): 170 s on 8 vCPUs (AMD EPYC).", "relaxations of a reference crystal or molecule in each functional, in our DFT code, 8 runs (2 to 36 atoms): 5 to 49 s each on 8 vCPUs (AMD EPYC).", "a search for single sites' forms with the learned potential PET-OMat-S 1.0, which only proposes structures, 2 runs (192 atoms): 78 to 111 s each on 4 vCPUs (AMD EPYC, Intel Xeon).", "r²SCAN relaxations of one site, in our DFT code, 2 runs (192 atoms): 128 to 134 s each on 8 vCPUs (AMD EPYC 9755).", "r²SCAN single points at the full cutoff, on the fine mesh with a search for lower electronic states, and on the coarse mesh, in our DFT code, 6 runs (192 to 193 atoms): 30 to 40 s each on one H100.", "single points in PBEsol, RPBE, optB86b-vdW, in our DFT code, 3 runs (192 to 193 atoms): 11 to 24 s each on one H100.", "a search for forms and paths with the learned potential PET-OMat-S 1.0, which only proposes structures (193 atoms): 837 s on 8 vCPUs (AMD EPYC).", "a stretch of the search for the lowest path, which is many r²SCAN relaxations and elastic bands, in our DFT code (193 atoms): 267 s on one H100."]}